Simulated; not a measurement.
{"material": "amorphous Sb₇Se₈₄S₉", "family": "selector and phase-change alloys", "design": {"base": "Se", "second": "Sb", "second_percent": 7, "third": "S", "third_percent": 9, "fourth": null, "fourth_percent": 0}, "nominal_atomic_percent": {"S": 9.0, "Sb": 7.0, "Se": 84.0}, "method": "One cell of this glass. A learned potential (a NEP) made a melt of about 100 atoms at 1400 K. The DFT code then cooled it on r²SCAN+rVV10's own forces, from 1200 to 300 K at 14 K/ps under 0.3 GPa, at Γ, with large-core PAW datasets, a cutoff of 300 eV, a smearing of 0.15 eV, steps of 7 fs and a loose convergence of the electrons. It then relaxed the atoms and the volume at 0 K, with its usual datasets. One cell's values scatter about the glass's. The load was chosen to bring six trial glasses near their measured densities when a learned potential cooled them. So fast a quench leaves more disorder than a real glass has, and the composition may really crystallise or unmix. The DFT code calculated the cells in r²SCAN+rVV10 at Γ, without spin. A cell counts as relaxed if no force is over 0.15 eV/Å. A learned potential proposes how the ions follow a strain or a field, and directions in which it slides are pinned. That can leave one cell's modulus a fifth too high. The moduli are Voigt's averages, an upper bound. Neighbours are counted within 0.4 Å of the sum of their covalent radii but not across four-membered rings, and their means are over the atoms. The mean bond length averages each kind of bond's median. The formation energy is from the elements' crystals, in the same build and at the same cutoff but on their own k-meshes, with no correction. The electrons' responses are plain r²SCAN's. ε∞ and the Born charges are by perturbation theory, on a shifted 2×2×2 mesh. The spectrum is the DFT code's, of independent electrons on a 2×2×2 mesh, with the empty bands raised by HSE06's shift. Tauc's line is fitted where α is 100,000 to 400,000 per cm. The index is at 1550 nm, from that spectrum alone. The index leaves out the defects' absorption, below the Tauc gap or under 0.25 eV in r²SCAN. From that cut up to the foot of the range of Tauc's fit, or to 0.2 eV above the cut if that is higher, ε₂ is capped by a curve of Tauc's form, (1 − cut/E)², which is scaled to meet the spectrum there, so that ε₂ falls to zero with no step. That shape is a choice. The cut, and the share of ε₂ that the cap keeps, are the whole glass's. A nearly gapless cell's index can be a fifth from the others'. In plain r²SCAN this cell's gap is 1.21 eV at Γ, but 1.16 eV on the spectrum's mesh, so a gap at Γ overstates its band gap.", "check_against_measurements": "None of these values has been checked against measurements.", "atoms_in_the_cell": {"S": 9, "Sb": 8, "Se": 85}, "density_g_per_cm3": 4.277, "youngs_modulus_gpa": null, "mean_coordination": 2.098, "mean_bond_length_angstrom": 2.396, "formation_energy_ev_per_atom": 0.034, "static_dielectric_constant": 9.553, "refractive_index": 2.698, "tauc_gap_ev": null, "bulk_modulus_gpa": null, "shear_modulus_gpa": null, "electronic_dielectric_constant": 7.573, "hse06_gap_between_levels_at_gamma_ev": 1.678, "failures": [], "structure_relaxed_by_dft": {"cubic_cell_side_angstrom": 14.575, "positions_angstrom": {"S": [[0.642, 6.943, 1.903], [1.671, 7.992, 5.404], [8.596, 5.542, 13.761], [3.742, 7.876, 5.129], [13.41, 3.651, 3.098], [2.363, 12.483, 3.499], [1.574, 1.301, 3.716], [7.236, 11.096, 3.203], [4.559, 6.399, 0.748]], "Sb": [[3.537, 3.552, 13.02], [4.138, 13.421, 11.003], [12.033, 7.262, 1.895], [7.368, 12.443, 9.659], [1.629, 9.175, 2.467], [9.526, 2.238, 8.231], [0.56, 6.06, 4.208], [4.752, 10.507, 7.375]], "Se": [[10.217, 13.432, 8.113], [3.12, 11.439, 13.974], [14.408, 4.183, 6.822], [1.273, 4.847, 12.734], [2.458, 1.898, 11.299], [8.797, 1.44, 10.614], [11.736, 6.528, 7.055], [12.6, 8.771, 3.972], [11.977, 2.852, 8.966], [13.446, 8.827, 12.799], [6.266, 7.451, 11.909], [3.326, 2.911, 9.324], [4.944, 8.383, 1.532], [8.347, 9.544, 9.76], [2.858, 2.435, 0.702], [0.181, 4.812, 9.057], [7.145, 11.522, 7.145], [10.351, 10.085, 14.356], [6.551, 6.204, 5.246], [5.527, 0.101, 9.045], [7.747, 3.155, 3.925], [5.235, 14.192, 1.893], [11.5, 12.709, 9.962], [11.419, 4.367, 12.066], [1.622, 7.019, 13.565], [0.656, 14.012, 3.147], [14.351, 12.844, 6.879], [2.679, 4.595, 3.862], [1.735, 8.585, 8.812], [7.137, 4.063, 14.496], [9.354, 7.017, 2.211], [12.637, 13.228, 5.308], [4.155, 13.591, 3.952], [3.121, 8.152, 12.117], [5.264, 11.1, 10.4], [10.45, 1.14, 4.578], [11.407, 11.827, 1.009], [14.237, 9.311, 8.042], [11.568, 4.958, 3.058], [2.487, 5.107, 9.326], [6.55, 1.969, 10.222], [12.498, 1.559, 10.856], [13.528, 14.286, 14.41], [9.927, 13.587, 1.33], [6.041, 5.056, 1.765], [8.607, 14.364, 5.149], [5.918, 5.796, 10.273], [7.353, 0.338, 13.718], [9.285, 10.41, 3.611], [5.211, 7.239, 8.514], [3.17, 4.736, 6.193], [10.831, 12.096, 6.267], [6.584, 12.982, 12.58], [2.191, 12.942, 9.104], [13.338, 14.142, 9.961], [13.85, 10.295, 2.682], [9.294, 1.987, 2.683], [2.67, 13.725, 14.428], [11.633, 10.303, 12.406], [14.113, 3.486, 0.997], [8.49, 8.08, 11.686], [9.965, 5.16, 6.357], [10.843, 8.71, 7.01], [0.815, 14.102, 12.985], [4.94, 1.942, 1.764], [10.686, 4.918, 14.24], [13.448, 7.379, 10.925], [9.664, 0.176, 13.835], [14.491, 1.799, 6.867], [6.947, 1.432, 5.455], [3.668, 12.899, 7.281], [8.698, 4.713, 8.296], [11.355, 6.368, 10.858], [2.099, 9.795, 10.832], [5.499, 4.393, 6.245], [12.795, 1.95, 14.37], [10.659, 9.419, 9.234], [0.486, 10.707, 6.301], [1.959, 1.274, 5.909], [7.026, 7.651, 7.159], [9.046, 8.152, 4.22], [4.419, 9.94, 4.762], [6.908, 11.333, 1.026], [1.139, 10.426, 0.185], [6.775, 9.167, 0.165]]}}, "notes_on_the_results": {"why_null": "Values of tauc_gap_ev that aren't known to be sound are left out. Values of youngs_modulus_gpa, bulk_modulus_gpa and shear_modulus_gpa that aren't known to be sound are left out."}, "run_times": ["melt and quench on a learned NEP in LAMMPS, and an anneal on PET-MAD-S 1.6, of which only 4 hot melts are used here, 6 runs (97 to 103 atoms): 910 to 1,415 s each on 4 vCPUs (AMD EPYC).", "r²SCAN+rVV10 dynamics in the DFT code, for one of a quench's four stages, 16 runs (97 to 103 atoms): 248 to 455 s each on one H100.", "r²SCAN+rVV10 relaxation, 4 runs (97 to 103 atoms): 298 to 697 s each on 8 vCPUs (Intel Xeon).", "r²SCAN optical spectrum and HSE06 levels in the DFT code, 4 runs (97 to 103 atoms): 260 to 391 s each on 16 vCPUs (AMD EPYC, Intel Xeon).", "r²SCAN+rVV10 elastic constants in the DFT code, with the ions' moves proposed by the learned potential PET-MAD-S 1.6, 4 runs (97 to 103 atoms): 219 to 288 s each on 16 vCPUs (AMD EPYC, Intel Xeon).", "r²SCAN response to a field in the DFT code, 4 runs (97 to 103 atoms): 21 to 24 s each on one H100.", "r²SCAN+rVV10 force constants in the DFT code, along moves proposed by the learned potential PET-MAD-S 1.6, 4 runs (97 to 103 atoms): 161 to 196 s each on 16 vCPUs (AMD EPYC, Intel Xeon)."]}